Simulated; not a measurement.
{"formula": "Si3N4", "space_group": "P6_3/m", "property": "a dopant's or impurity's charge states, levels and formation energy", "of": {"defect": "interstitial Zn"}, "series": ["Guests between the atoms in Si3N4 (P6_3/m)", "Zn between the atoms in different crystals"], "results": {"r²SCAN": {"method": {"name": "r²SCAN supercell at one k-point, searched from several starting structures in PBEsol, corrected for its size, and set against HSE06's band edges, with the energies of the states that are stable or nearly so from a larger supercell of 168 atoms", "program": "VASP 6.6.1 for the supercells and the alignment of the band edges, and our DFT code for the host's permittivities, gap in HSE06 and competing phases, with our own scripts for the search, the relaxations and the size correction", "known_error": "As it's run here, against 10 measured levels of interstitials (all in Si or Ge), this method was 0.08 eV off on average, or 7% of the gap (18% at worst), where guessing mid-gap is 27% off. Any that it didn't find in the gap (2) count as at its edge. That passed our mark. The tests of the method as it's run here weren't blind: the calculation, and our rules for which values count, were refined after results on those cases had been seen, though nothing was fitted to them. Formation energies were checked only for 8 interstitial 3d metals in Si, and were 0.43 eV (16%) from measured ones on average, and mostly too low.", "formation_energies": "They are VASP's, all lowered by 0.02 eV, which is our DFT code's difference from it on single points at a charge of +1, each with its own elements. That is because VASP's PAW files here are lighter."}, "values": {"host_band_gap_in_HSE06_eV": 5.77, "stable_charges": [2, 1, 0, -2], "transition_levels": [{"charges": "+2/+1", "above_valence_band_eV": 2.46, "below_conduction_band_eV": 3.31}, {"charges": "+1/0", "above_valence_band_eV": 3.04, "below_conduction_band_eV": 2.72}, {"charges": "0/-2", "above_valence_band_eV": 5.24, "below_conduction_band_eV": 0.53}], "formation_energy_with_fermi_level_at_valence_band_top_eV": {"+2": -1.3, "+1": 1.16, "0": 4.2, "-1": 9.77, "-2": 14.68, "-3": 20.58, "-4": 26.92}, "formation_energy_with_fermi_level_in_mid_gap_eV": 4.04, "growth_for_these_energies": {"favours_the_defect": "most", "chemical_potentials_from_elements_at_0_K_eV": {"Zn": 0.0}, "in_equilibrium_with": ["elemental Zn"]}, "unpaired_electrons": {"+2": 0, "+1": 1, "0": 0, "-2": 0}}, "bader_charges": {"method": "Bader's partition of r²SCAN's density in our DFT code, on VASP's structures and spins, in units of e. They are usually much smaller than formal charges.", "by_the_cell's_charge": {"+2": {"guest": 1.18, "nearest_neighbours": [{"element": "N", "count": 6, "mean_charge": -2.34, "in_the_perfect_crystal": -2.41}]}, "+1": {"guest": 0.64, "nearest_neighbours": [{"element": "Si", "count": 3, "mean_charge": 3.21, "in_the_perfect_crystal": 3.22}, {"element": "N", "count": 9, "mean_charge": -2.39, "in_the_perfect_crystal": -2.41}]}, "0": {"guest": 0.06, "nearest_neighbours": [{"element": "Si", "count": 6, "mean_charge": 3.2, "in_the_perfect_crystal": 3.22}, {"element": "N", "count": 9, "mean_charge": -2.41, "in_the_perfect_crystal": -2.41}]}, "−2": {"guest": 0.07, "nearest_neighbours": [{"element": "Si", "count": 5, "mean_charge": 2.87, "in_the_perfect_crystal": 3.22}, {"element": "N", "count": 9, "mean_charge": -2.41, "in_the_perfect_crystal": -2.41}]}}}, "second_code": {"method": "Our DFT code repeated the stable states in r²SCAN as single points on VASP's structures and spins, with its own PAW files and its own energies of the elements. It then searched each for a lower electronic state, with the spin free and the atoms held. The structures, the band edges, any change in a larger supercell and any hydrogen-like estimate are taken from the first calculation, so those aren't checked.", "levels_above_valence_band": {"(+2/+1)": {"VASP_eV": 2.46, "dft_eV": 2.49, "difference_as_percent_of_the_gap": 0.6}, "(+1/0)": {"VASP_eV": 3.04, "dft_eV": 3.06, "difference_as_percent_of_the_gap": 0.3}, "(0/−2)": {"VASP_eV": 5.24, "dft_eV": 5.22, "difference_as_percent_of_the_gap": -0.3}}, "formation_energy_from_the_elements_in_mid_gap": {"VASP_eV": 4.06, "dft_eV": 4.04, "difference_as_percent": -0.6}, "search_by_charge": {"+2": "It found no state more than 0.05 eV lower.", "+1": "It found no state more than 0.05 eV lower.", "0": "It found no state more than 0.05 eV lower.", "−2": "It found no state more than 0.05 eV lower."}}, "g0w0": {"method": "Our DFT code ran G₀W₀ from r²SCAN, without spin–orbit coupling, on the host's own cell, with a k-mesh of 5×2×2, and on the defect's closed shells, with the supercell's 84 sites and one k-point. A closed shell's quasiparticle gives the level with the atoms held, and our own code corrects that for the cell's size, taking its charge as a point. VASP's energy of the relaxation that follows is added where an electron leaves, and subtracted where one arrives. A level that takes several electrons at once is the mean of its steps. These levels weren't converged in the cell's size or checked against measurements, and a d or f level can depend strongly on the functional from which G₀W₀ starts.", "host's_gap_eV": 6.63, "levels": {"(+2/+1)": {"r²SCAN's_level_as_percent_of_HSE06's_gap": 43, "G₀W₀'s_level_above_its_valence_band_eV": 2.77, "as_percent_of_its_gap": 42, "steps": [{"from_charge": 2, "to_charge": 1, "G₀W₀'s_level_with_the_atoms_held_eV": 3.83, "r²SCAN's_relaxation_energy_eV": 1.03, "change_in_a_larger_supercell_eV": -0.02}]}, "(+1/0)": {"r²SCAN's_level_as_percent_of_HSE06's_gap": 53, "G₀W₀'s_level_above_its_valence_band_eV": 3.3, "as_percent_of_its_gap": 50, "steps": [{"from_charge": 0, "to_charge": 1, "G₀W₀'s_level_with_the_atoms_held_eV": 2.42, "r²SCAN's_relaxation_energy_eV": 0.88, "change_in_a_larger_supercell_eV": 0.01}]}, "(0/−2)": {"r²SCAN's_level_as_percent_of_HSE06's_gap": 91, "G₀W₀'s_level_above_its_valence_band_eV": 5.62, "as_percent_of_its_gap": 85, "steps": [{"from_charge": 0, "to_charge": -1, "G₀W₀'s_level_with_the_atoms_held_eV": 6.51, "r²SCAN's_relaxation_energy_eV": 0.47, "change_in_a_larger_supercell_eV": 0.04}, {"from_charge": -2, "to_charge": -1, "G₀W₀'s_level_with_the_atoms_held_eV": 3.78, "r²SCAN's_relaxation_energy_eV": 1.29, "change_in_a_larger_supercell_eV": 0.09}]}}}}, "HSE06": {"method": {"name": "HSE06 supercell at one k-point, with the atoms relaxed from where r²SCAN left them after a search in PBEsol, and also from where the other hybrid did, and corrected for its size, with r²SCAN's changes of energy in a larger supercell of 168 atoms", "program": "Our DFT code, after the semilocal runs in VASP 6.6.1, with our own scripts for the search, the relaxations and the size correction", "known_error": "As it's run here, against 9 measured levels of interstitials (all in Si or Ge), this method was 0.13 eV off on average, or 12% of the gap (28% at worst), where guessing mid-gap is 26% off. Any that it didn't find in the gap (2) count as at its edge. That missed our pass mark, since it lacked over a fifth of the levels. It gave no value for 1 more. The tests of the method as it's run here weren't blind: the calculation, and our rules for which values count, were refined after results on those cases had been seen, though nothing was fitted to them."}, "values": {"host_band_gap_eV": 5.77, "stable_charges": [2, 1, 0, -2], "transition_levels": [{"charges": "+2/+1", "above_valence_band_eV": 2.49, "below_conduction_band_eV": 3.28}, {"charges": "+1/0", "above_valence_band_eV": 3.03, "below_conduction_band_eV": 2.74}, {"charges": "0/-2", "above_valence_band_eV": 5.14, "below_conduction_band_eV": 0.62}], "capture_of_a_carrier": {"charge_before": 0, "captures": "hole", "zero_phonon_line_eV": 3.03, "relaxation_energy_eV": 0.82, "mean_phonon_energy_meV": 74, "huang_rhys_factor": null, "classical_barrier_to_nonradiative_capture_eV": 1.5, "emission_peak_if_radiative_eV": 2.21, "emission_width_at_300_K_eV": 0.61}}}, "DD-RSH-CAM": {"method": {"name": "DD-RSH-CAM supercell at one k-point, with the atoms relaxed from where r²SCAN left them after a search in PBEsol, and corrected for its size, with r²SCAN's changes of energy in a larger supercell of 168 atoms", "program": "Our DFT code, after the semilocal runs in VASP 6.6.1, with our own scripts for the search, the relaxations and the size correction", "known_error": "As it's run here, against 9 measured levels of interstitials (all in Si or Ge), this method was 0.23 eV off on average, or 20% of the gap (54% at worst), and mostly too high, where guessing mid-gap is 26% off. Any that it didn't find in the gap (2) count as at its edge. That missed our pass mark, since it lacked over a fifth of the levels. It gave no value for 1 more. The tests of the method as it's run here weren't blind: the calculation, and our rules for which values count, were refined after results on those cases had been seen, though nothing was fitted to them."}, "values": {"host_band_gap_eV": 6.87, "stable_charges": [2, 1, 0, -2, -3], "transition_levels": [{"charges": "+2/+1", "above_valence_band_eV": 3.28, "below_conduction_band_eV": 3.59}, {"charges": "+1/0", "above_valence_band_eV": 3.89, "below_conduction_band_eV": 2.98}, {"charges": "0/-2", "above_valence_band_eV": 5.89, "below_conduction_band_eV": 0.98}, {"charges": "-2/-3", "above_valence_band_eV": 6.71, "below_conduction_band_eV": 0.16}], "capture_of_a_carrier": {"charge_before": 2, "captures": "electron", "zero_phonon_line_eV": 3.59, "relaxation_energy_eV": 1.11, "mean_phonon_energy_meV": 71, "huang_rhys_factor": 15.7, "classical_barrier_to_nonradiative_capture_eV": 1.39, "emission_peak_if_radiative_eV": 2.48, "emission_width_at_300_K_eV": 0.7}}}}, "formation_energy_from_the_elements_in_mid_gap": {"about": "The guest comes from its element at 0 K, and any atom that it replaces returns to its own, so no compound limits their chemical potentials. The Fermi level is in the middle of HSE06's gap, and each method has its own lowest charge there. The elements have r²SCAN's structures and magnetic orders in each method, but for weak moments and moves worth under 0.05 eV, and any change that r²SCAN found in a larger supercell is added in each. Unless it's noted otherwise, the r²SCAN and rev-vdW-DF2 values are VASP's, shifted by our DFT code's difference from it on single points in r²SCAN. The HSE06 value comes from the same code and supercells as its levels, with no dispersion forces. The rev-vdW-DF2 value comes from single points in VASP on r²SCAN's structures and spins, at each charge within 0.5 eV of the lowest in r²SCAN. HSE06's and rev-vdW-DF2's formation energies haven't been checked against measurements. The charge in mid-gap is +1 in r²SCAN, +1 in HSE06, 0 in rev-vdW-DF2.", "r²SCAN": {"program": "VASP, shifted towards our DFT code", "charge": 1, "energy_eV": 4.04}, "HSE06": {"program": "our DFT code", "charge": 1, "energy_eV": 4.11, "by_charge_with_fermi_level_at_valence_band_top_eV": {"+2": -1.27, "+1": 1.22, "0": 4.25, "−2": 14.54}}, "rev-vdW-DF2": {"program": "VASP, shifted towards our DFT code", "charge": 0, "energy_eV": 3.52}, "agreement": {"on_the_sign": "they agree", "spread_eV": 0.59, "spread_as_percent_of_the_mean_size": 15}}, "explaining_quantities": {"about": "These are for the first supercell, and the charges that came out stable, except those whose energy is only an estimate. Each functional relaxes from the last one's structure, and stops once it's predicted to gain under 8 meV more (16 in r²SCAN, after its first step), so distances may be a few hundredths of an Å off its own minimum, or still the last one's. One k-point can split bonds that should be equal, by as much as 6% for a soft centre in a narrow gap, and so a splitting of that size doesn't show a real distortion. A guest's move off its site may be false too. Orbitals are Kohn–Sham ones at the supercell's one k-point, which misses the band edges, and count from that functional's own valence-band top with no correction for the cell's charge, so they aren't transition levels. The nearest atoms needn't all be bonded.", "host_band_edges_on_r²SCAN's_structure_with_the_mean_potentials_aligned": {"r²SCAN": {"valence_band_top_eV": 0.0, "conduction_band_bottom_eV": 4.98}, "HSE06": {"valence_band_top_eV": -0.69, "conduction_band_bottom_eV": 5.08}}, "host_static_permittivity_in_r²SCAN_principal_values": [7.8, 7.8, 7.8], "r²SCAN": {"moments_and_shares": "within VASP's atomic spheres", "by_charge": {"+2": {"nearest_atoms_Å": {"N": [2.21, 2.21, 2.21, 2.66, 2.67, 2.67]}, "largest_move_of_a_host_atom_Å": 0.2, "the_cell's_moment_μB": 0, "highest_filled_orbital": {"eV": -0.38, "percent_on_the_guest": 0}, "lowest_empty_orbital": {"eV": 2.99, "percent_on_the_guest": 56}}, "+1": {"no_atom_moved_in_this_functional": true, "nearest_atoms_Å": {"N": [2.43, 2.42, 2.43, 2.7, 2.7, 2.7, 2.92, 2.92, 2.92], "Si": [2.75, 2.74, 2.75]}, "largest_move_of_a_host_atom_Å": 0.06, "the_cell's_moment_μB": 1, "moment_on_the_guest_μB": 0.39, "highest_filled_orbital": {"eV": 2.0, "percent_on_the_guest": 55}, "lowest_empty_orbital": {"eV": 2.89, "percent_on_the_guest": 58}}, "0": {"no_atom_moved_in_this_functional": true, "nearest_atoms_Å": {"N": [2.62, 2.62, 2.62, 2.64, 2.65, 2.65], "Si": [2.79, 2.79, 2.79, 2.83, 2.83, 2.83]}, "largest_move_of_a_host_atom_Å": 0.14, "the_cell's_moment_μB": 0, "highest_filled_orbital": {"eV": 2.21, "percent_on_the_guest": 56}, "lowest_empty_orbital": {"eV": 4.91, "percent_on_the_guest": 30}}, "-2": {"nearest_atoms_Å": {"N": [2.58, 2.65, 2.8, 2.83, 2.83, 2.83, 2.98], "Si": [2.69, 2.7, 2.71, 2.72, 2.93]}, "largest_move_of_a_host_atom_Å": 0.9, "the_cell's_moment_μB": 0, "highest_filled_orbital": {"eV": 2.58, "percent_on_the_guest": 19}, "lowest_empty_orbital": {"eV": 4.56, "percent_on_the_guest": 27}}}}, "HSE06": {"moments_and_shares": "Hirshfeld's and Voronoi's, in our DFT code", "by_charge": {"+2": {"nearest_atoms_Å": {"N": [2.2, 2.2, 2.2, 2.66, 2.67, 2.67]}, "largest_move_of_a_host_atom_Å": 0.21, "the_cell's_moment_μB": 0, "highest_filled_orbital": {"eV": -0.4, "percent_on_the_guest": 0}, "lowest_empty_orbital": {"eV": 4.09, "percent_on_the_guest": 44}}, "+1": {"nearest_atoms_Å": {"N": [2.42, 2.42, 2.43, 2.7, 2.7, 2.7, 2.91, 2.92, 2.92], "Si": [2.75, 2.75, 2.75]}, "largest_move_of_a_host_atom_Å": 0.07, "the_cell's_moment_μB": 1, "moment_on_the_guest_μB": 0.46, "highest_filled_orbital": {"eV": 2.38, "percent_on_the_guest": 47}, "lowest_empty_orbital": {"eV": 3.89, "percent_on_the_guest": 48}}, "0": {"nearest_atoms_Å": {"N": [2.62, 2.62, 2.62, 2.64, 2.64, 2.65], "Si": [2.8, 2.8, 2.8, 2.84, 2.84, 2.84]}, "largest_move_of_a_host_atom_Å": 0.14, "the_cell's_moment_μB": 0, "highest_filled_orbital": {"eV": 2.66, "percent_on_the_guest": 48}, "lowest_empty_orbital": {"eV": 5.79, "percent_on_the_guest": 18}}, "-2": {"nearest_atoms_Å": {"N": [2.58, 2.63, 2.81, 2.83, 2.84, 2.84, 2.98], "Si": [2.71, 2.71, 2.73, 2.74, 2.91]}, "largest_move_of_a_host_atom_Å": 0.9, "the_cell's_moment_μB": 0, "highest_filled_orbital": {"eV": 2.76, "percent_on_the_guest": 19}, "lowest_empty_orbital": {"eV": 5.38, "percent_on_the_guest": 21}}}}, "DD-RSH-CAM": {"moments_and_shares": "Hirshfeld's and Voronoi's, in our DFT code", "by_charge": {"+2": {"nearest_atoms_Å": {"N": [2.21, 2.21, 2.21, 2.66, 2.66, 2.66]}, "largest_move_of_a_host_atom_Å": 0.2, "the_cell's_moment_μB": 0, "highest_filled_orbital": {"eV": -0.42, "percent_on_the_guest": 0}, "lowest_empty_orbital": {"eV": 5.29, "percent_on_the_guest": 44}}, "+1": {"nearest_atoms_Å": {"N": [2.42, 2.42, 2.42, 2.7, 2.7, 2.7, 2.91, 2.91, 2.92], "Si": [2.76, 2.76, 2.76]}, "largest_move_of_a_host_atom_Å": 0.07, "the_cell's_moment_μB": 1, "moment_on_the_guest_μB": 0.46, "highest_filled_orbital": {"eV": 2.78, "percent_on_the_guest": 48}, "lowest_empty_orbital": {"eV": 5.16, "percent_on_the_guest": 48}}, "0": {"nearest_atoms_Å": {"N": [2.61, 2.61, 2.61, 2.64, 2.64, 2.64], "Si": [2.8, 2.8, 2.8, 2.84, 2.84, 2.84]}, "largest_move_of_a_host_atom_Å": 0.13, "the_cell's_moment_μB": 0, "highest_filled_orbital": {"eV": 3.13, "percent_on_the_guest": 49}, "lowest_empty_orbital": {"eV": 6.92, "percent_on_the_guest": 17}}, "-2": {"nearest_atoms_Å": {"N": [2.56, 2.59, 2.82, 2.84, 2.84, 2.85, 2.95], "Si": [2.72, 2.75, 2.75, 2.77, 2.88]}, "largest_move_of_a_host_atom_Å": 0.9, "the_cell's_moment_μB": 0, "highest_filled_orbital": {"eV": 3.06, "percent_on_the_guest": 22}, "lowest_empty_orbital": {"eV": 6.53, "percent_on_the_guest": 20}}, "-3": {"nearest_atoms_Å": {"Si": [2.56, 2.58, 2.69, 2.72, 2.99], "N": [2.58, 2.67, 2.87, 2.87, 2.88, 2.9, 2.94]}, "largest_move_of_a_host_atom_Å": 0.93, "the_cell's_moment_μB": 1, "moment_on_the_guest_μB": 0.24, "highest_filled_orbital": {"eV": 4.54, "percent_on_the_guest": 26}, "lowest_empty_orbital": {"eV": 6.64, "percent_on_the_guest": 19}}}}}, "structure": {"host": {"relaxed_in": "r²SCAN", "relaxed_by": "our DFT code", "cell": {"a": 7.606, "c": 2.906}, "sites": [["Si", "6h", 0.1754, 0.406, 0.25], ["N", "2c", "1/3", "2/3", 0.25], ["N", "6h", 0.3303, 0.2991, 0.25]], "starting_structure": "a measured one from the Crystallography Open Database"}, "defect_in_r²SCAN": {"supercell_vectors_Å": [[3.803, -6.587, 5.812], [-7.606, 0.0, 5.812], [-3.803, -6.587, -5.812]], "the_16_nearest_atoms_from_the_guest_by_charge_Å": {"+2": [["N", -0.93, 2.0, 0.21], ["N", -1.26, -1.81, 0.21], ["N", 2.2, -0.19, 0.21], ["N", -2.35, 0.21, -1.24], ["N", 1.36, 1.93, -1.24], ["N", 1.0, -2.14, -1.24], ["Si", -2.51, 1.16, 0.22], ["Si", 0.26, -2.75, 0.22], ["Si", 2.26, 1.59, 0.22], ["N", -2.4, 0.22, 1.67], ["N", 1.39, 1.98, 1.67], ["N", 1.02, -2.19, 1.67], ["Si", -2.23, -1.53, -1.27], ["Si", -0.21, 2.7, -1.27], ["Si", 2.44, -1.17, -1.27], ["Si", -2.21, -1.51, 1.7]], "+1": [["N", -1.37, -1.99, 0.2], ["N", -1.03, 2.18, 0.2], ["N", 2.41, -0.19, 0.2], ["N", 1.03, -2.17, -1.24], ["N", -2.39, 0.2, -1.24], ["N", 1.37, 1.97, -1.24], ["Si", 0.23, -2.73, 0.21], ["Si", -2.48, 1.17, 0.21], ["Si", 2.25, 1.56, 0.21], ["N", -2.39, 0.2, 1.65], ["N", 1.02, -2.17, 1.65], ["N", 1.37, 1.97, 1.65], ["Si", -2.24, -1.54, -1.26], ["Si", -0.22, 2.71, -1.26], ["Si", 2.46, -1.16, -1.26], ["Si", -2.22, -1.53, 1.67]], "0": [["N", -2.53, 0.19, 0.66], ["N", 1.44, 2.09, 0.66], ["N", 1.1, -2.29, 0.66], ["N", -1.09, 2.27, -0.8], ["N", -1.42, -2.08, -0.8], ["N", 2.52, -0.19, -0.8], ["Si", -0.21, 2.7, 0.65], ["Si", -2.23, -1.54, 0.65], ["Si", 2.45, -1.17, 0.65], ["Si", -2.45, 1.16, -0.8], ["Si", 2.24, 1.54, -0.79], ["Si", 0.22, -2.71, -0.79], ["N", -1.03, 2.17, 2.09], ["N", -1.36, -1.98, 2.09], ["N", 2.4, -0.2, 2.09], ["N", 1.37, 1.97, -2.23]], "-2": [["N", -1.64, -2.0, 0.02], ["N", -1.29, 2.32, 0.01], ["Si", 2.18, -1.12, -1.12], ["Si", 0.0, -2.7, 0.01], ["Si", 2.18, -1.13, 1.16], ["Si", 2.1, 1.74, 0.02], ["N", 0.77, -2.25, -1.47], ["N", 0.77, -2.27, 1.5], ["N", 1.17, 2.13, 1.45], ["N", 1.18, 2.14, -1.43], ["Si", -2.66, 1.22, 0.02], ["N", 2.97, 0.24, 0.03], ["N", -2.61, 0.25, 1.45], ["N", -2.63, 0.25, -1.42], ["Si", -0.44, 2.78, -1.44], ["Si", -0.44, 2.79, 1.46]]}}}, "notes": {"on all the methods": ["Charges from +2 to −4 were calculated, in a supercell of 84 atoms whose images lie 9.6 Å apart. There, at one mean-value k-point, away from Γ, VASP relaxed 104 defect structures with PBEsol, and then, with r²SCAN, the best at each charge that the defect held. A relaxation stops, often at its first step in the second functional, once it is predicted to gain under 4 meV more in the first or 8 meV in the second (16 after its first step), and that gain is counted. One that runs out of steps may have up to 50 meV left. The size correction (after Kumagai and Oba) uses a static permittivity of 7.7 to 7.8 by axis. Of the structures in PBEsol, 72 began from random places, at charges of +2, +1, 0, −1, −2 and −3. Where PBEsol left other forms near the best there, the lowest few were relaxed in r²SCAN too. Last, four in PBEsol began from the best structure of a nearby charge. That stage, with its finds carried to nearby charges, lowered the first supercell's own state by 0.10 eV at −1, 0.61 eV at −2, 0.89 eV at −3 and 0.70 eV at −4. Since the first supercell's size can decide between close structures, three more of them, at charges of +2, +1 and 0, were relaxed in r²SCAN in a larger one too. No clearly lower state came of that.", "Only its likeliest places and some random ones were calculated, so a lower one may have been missed.", "A guest that takes a host atom's site, and leaves that atom between the others, can count as this defect too, but the search often misses such forms. The values aren't compared with those of the two as separate defects, which may cost less.", "Only the nearest neighbours are listed, so longer bonds may be left out.", "Every value leaves out spin–orbit coupling, which in r²SCAN hardly changes the host's gap.", "The host was relaxed with its symmetry kept. On a coarser k-mesh that both codes took, VASP's gap with the supercell's PAW files differs from our DFT code's in HSE06 by −0.003 eV (−0.1%), and in DD-RSH-CAM by +0.005 eV (+0.1%).", "DD-RSH-CAM's share of exact exchange comes from the electronic permittivity in r²SCAN, and wasn't made self-consistent. Fitted to the screening in the random-phase approximation on r²SCAN's bands, its inverse range is 1.46 Å⁻¹.", "The search can still miss a lower structure. In 91 settled defects of a random sample, twelve further random starting structures at each charge that they held lowered the least energy at some Fermi level by over 0.1 eV in 11, in r²SCAN's first supercell. The median of those falls was 0.4 eV (17% of the gap), and the largest 1.9 eV. Counting unstable charges too, 27 of 424 states fell by over 0.1 eV. This record's values include no such further random structures.", "At a charge of −1, the stage with random starts replaced the search's earlier state, for a gain of under 0.5 eV. That earlier state didn't go on to any larger supercell or hybrid, where it could be the lower. ", "To scale any error here, 0.1 eV is 1.7% of this crystal's gap in HSE06. The tests and other runs of ours that the methods' notes cite mostly used earlier builds of the programs."], "on r²SCAN": ["Aligned by the mean electrostatic potential, HSE06's valence-band top lies 0.69 eV below r²SCAN's, and its conduction-band bottom 0.10 eV above r²SCAN's, whose gap is 4.98 eV with the supercell's settings. Unless it is said below, a deep level stays put while those edges move, so its depth changes by that edge's shift.", "With r²SCAN, VASP also relaxed the states that are stable or nearly so in a larger supercell, of 168 atoms whose images lie 13.2 Å apart, and corrected them likewise. That changed their energies by +0.03 eV at +2, 0.00 eV at +1, +0.01 eV at 0, +0.04 eV at −1, +0.13 eV at −2 and +0.22 eV at −3. The results include those changes, while the structures and the relaxation that follows a capture are the first cell's. Any other charge takes the change of the nearest one that was repeated. Counting from the valence-band top, the first cell alone gave (+2/+1) at 2.48 eV; (+1/0) at 3.04 eV; (0/−2) at 5.18 eV.", "The level (0/−2) takes more than one electron at once (negative U), and there the charge −1 lies 0.33 eV higher.", "At a charge of +2, it has 6 N at 2.21 to 2.67 Å. At a charge of +1, with one unpaired electron and 57% of the atoms' spin on one Zn, it has 9 N at 2.42 to 2.92 Å and 3 Si at 2.75 Å. At a charge of 0, it has 9 N at 2.62 to 3.19 Å and 6 Si at 2.79 to 2.83 Å. At a charge of −2, it has 9 N at 2.58 to 3.00 Å and 5 Si at 2.69 to 2.93 Å, and one N atom has moved 0.9 Å away from it.", "Of that relaxation, 0.25 eV is the correction for the cell's size, mostly for the ions' polarisation beyond it. The motion and its forces are only those within the cell. By the forces that set off that motion, the phonons' mean energy is 74 meV. That makes the band 0.60 eV wide at half its height in the cold, and 0.63 eV at 300 K. The two states' parabolas cross 1.3 eV up, which is the classical barrier to capture without light. Any error in HSE06's gap passes into these energies. Stiff modes rule the phonons' mean energy, and far softer ones the atoms' motion, so that Huang–Rhys factor can't be trusted. The hole is taken from its band's edge, though by this method it first traps itself in this crystal, by 0.16 eV, which would lower the zero-phonon line by as much. In our tests of an earlier version of this method in GaN, emission peaks were 0.15 to 0.9 eV too low, or 4 to 26% of its gap.", "With the Fermi level less than 0.65 eV above the valence-band top its energy is below zero, so it would form until it had pushed the Fermi level back.", "The size correction reaches 2.9 eV in the first supercell, so the energy at a charge of −4 is less sure. HSE06 often makes so wide a gap too narrow, by a few tenths of an eV or, in the widest, by over 2 eV, so levels may lie further from one edge or both than is given, and one just inside the true gap may be missed. The edges' error also passes into the formation energies of charged states, and of those with a shallow or localised carrier.", "The chemical potentials rest on energies at 0 K in r²SCAN, by our DFT code, of the elements, the host and any competing phases, each relaxed within its symmetry and searched for lower magnetic states in small cells. Those phases were picked from lists of known and predicted crystals by earlier calculations and learned potentials' estimates, so one may have been missed. Unmeasured cells that seem to be only the host with a little of the guest weren't counted."], "on HSE06": ["Our DFT code then relaxed the perfect cell and eight of the defect's structures in HSE06, on the same lattice. The perfect cell's atoms hardly moved. The valence-band top and the gap of 5.77 eV are HSE06's by our DFT code for the crystal's own cell, whose atoms were relaxed likewise, but on a k-mesh and with its symmetry kept. That hardly changed the gap.", "At each structure's end our DFT code searched for a lower electronic state, with the net spin free. The atoms were held in that search, so it can miss a state that is lower only once they have moved. For the states that count it found none more than 0.03 eV lower.", "At a charge of −4 the defect was also relaxed from the structure and spin that it has in DD-RSH-CAM, which gave no clearly lower state that it holds tightly.", "With r²SCAN, VASP also relaxed the states that are stable or nearly so in a larger supercell, of 168 atoms whose images lie 13.2 Å apart, and corrected them likewise. That changed their energies by +0.03 eV at +2, 0.00 eV at +1, +0.01 eV at 0, +0.04 eV at −1, +0.13 eV at −2 and +0.22 eV at −3. HSE06 wasn't run in that cell, and its energies at those charges are given the same changes. Any other charge takes the change of the nearest one that was repeated.", "As the Fermi level rises through the gap, the defect's charge goes from +2 to +1, then 0, then −2. (+2/+1) lies 2.49 eV above the valence-band top and 3.28 eV below the conduction-band bottom. (+1/0) lies 3.03 eV above the valence-band top and 2.74 eV below the conduction-band bottom. (0/−2) lies 5.14 eV above the valence-band top and 0.62 eV below the conduction-band bottom. It takes more than one electron at once (negative U), and there the charge −1 lies 0.48 eV higher.", "At a charge of +2, it has 6 N at 2.20 to 2.67 Å. At a charge of +1, with one unpaired electron and 46% of the atoms' spin on one Zn, it has 9 N at 2.42 to 2.92 Å and 3 Si at 2.75 Å. At a charge of 0, it has 9 N at 2.62 to 3.18 Å and 6 Si at 2.80 to 2.84 Å. At a charge of −2, it has 9 N at 2.58 to 3.00 Å and 5 Si at 2.71 to 2.91 Å, and one N atom has moved 0.9 Å away from it.", "The defect's own relaxation in HSE06 gained 0.00 eV at +2, 0.00 eV at +1, 0.00 eV at 0, 0.01 eV at −1, 0.01 eV at −2, 0.02 eV at −3 and 0.02 eV at −4.", "At a charge of 0 the defect can capture a hole from the valence-band top, which frees 3.03 eV. The atoms then move, by 3.8 amu^½ Å in mass-weighted distance, and give 0.82 eV to phonons, so the emission peaks at 2.21 eV. Of that relaxation, 0.25 eV is the correction for the cell's size, mostly for the ions' polarisation beyond it. The motion and its forces are only those within the cell. By the forces that set off that motion, the phonons' mean energy is 74 meV. That makes the band 0.58 eV wide at half its height in the cold, and 0.61 eV at 300 K. The two states' parabolas cross 1.5 eV up, which is the classical barrier to capture without light. Any error in HSE06's gap passes into these energies. Stiff modes rule the phonons' mean energy, and far softer ones the atoms' motion, so that Huang–Rhys factor can't be trusted. This hybrid's light, as it's calculated here, wasn't checked against measurement.", "HSE06 often makes so wide a gap too narrow, by a few tenths of an eV or, in the widest, by over 2 eV, so levels may lie further from one edge or both than is given, and one just inside the true gap may be missed."], "on DD-RSH-CAM": ["Our DFT code then relaxed the perfect cell and eight of the defect's structures in DD-RSH-CAM, on the same lattice. The perfect cell's atoms moved by up to 0.01 Å, which gained 0.00 eV, and the defect's structures were given the same moves beforehand. The valence-band top and the gap of 6.87 eV are DD-RSH-CAM's by our DFT code for the crystal's own cell, whose atoms were relaxed likewise, but on a k-mesh and with its symmetry kept. That hardly changed the gap. DD-RSH-CAM's share of exact exchange falls from 100% at short range to 25% at long range, which is the inverse of the crystal's electronic permittivity, and is half way between at 0.3 Å.", "At each structure's end our DFT code searched for a lower electronic state, with the net spin free. The atoms were held in that search, so it can miss a state that is lower only once they have moved. For the states that count it found none more than 0.03 eV lower.", "With r²SCAN, VASP also relaxed the states that are stable or nearly so in a larger supercell, of 168 atoms whose images lie 13.2 Å apart, and corrected them likewise. That changed their energies by +0.03 eV at +2, 0.00 eV at +1, +0.01 eV at 0, +0.04 eV at −1, +0.13 eV at −2 and +0.22 eV at −3. DD-RSH-CAM wasn't run in that cell, and its energies at those charges are given the same changes. Any other charge takes the change of the nearest one that was repeated.", "As the Fermi level rises through the gap, the defect's charge goes from +2 to +1, then 0, then −2, then −3. (+2/+1) lies 3.28 eV above the valence-band top and 3.59 eV below the conduction-band bottom. (+1/0) lies 3.89 eV above the valence-band top and 2.98 eV below the conduction-band bottom. (0/−2) lies 5.89 eV above the valence-band top and 0.98 eV below the conduction-band bottom. It takes more than one electron at once (negative U), and there the charge −1 lies 0.52 eV higher. (−2/−3) lies 6.71 eV above the valence-band top and 0.16 eV below the conduction-band bottom.", "That puts (+2/+1) 3.31 eV, (+1/0) 2.72 eV and (0/−2) 0.53 eV below HSE06's conduction-band bottom.", "At a charge of +2, it has 6 N at 2.21 to 2.66 Å. At a charge of +1, with one unpaired electron and 46% of the atoms' spin on one Zn, it has 9 N at 2.42 to 2.92 Å and 3 Si at 2.76 Å. At a charge of 0, it has 8 N at 2.61 to 3.19 Å and 6 Si at 2.80 to 2.84 Å. At a charge of −2, it has 9 N at 2.56 to 3.03 Å and 5 Si at 2.72 to 2.88 Å, and one N atom has moved 0.9 Å away from it. At a charge of −3, with one unpaired electron and 50% of the atoms' spin on one Zn and two Si, it has 5 Si at 2.56 to 2.99 Å and 9 N at 2.58 to 3.07 Å, and one N atom has moved 0.9 Å away from it.", "The defect's own relaxation in DD-RSH-CAM gained 0.00 eV at +2, 0.00 eV at +1, 0.01 eV at 0, 0.01 eV at −1, 0.03 eV at −2, 0.04 eV at −3 and 0.06 eV at −4.", "At a charge of +2 the defect can capture an electron from the conduction-band bottom, which frees 3.59 eV. The atoms then move, by 1.6 amu^½ Å in mass-weighted distance, and give 1.11 eV to phonons, so the emission peaks at 2.48 eV. Of that relaxation, 0.23 eV is the correction for the cell's size, mostly for the ions' polarisation beyond it. The motion and its forces are only those within the cell. By the forces that set off that motion, the phonons' mean energy is 71 meV, and so the Huang–Rhys factor is 16. That makes the band 0.66 eV wide at half its height in the cold, and 0.70 eV at 300 K. The two states' parabolas cross 1.4 eV up, which is the classical barrier to capture without light. Any error in DD-RSH-CAM's gap passes into these energies. Stiff modes rule the phonons' mean energy, so the Huang–Rhys factor is a lower bound. This hybrid's light, as it's calculated here, wasn't checked against measurement.", "That near the conduction-band bottom, and at so high a charge, (−2/−3) may not lie in the gap at all, given the error of the correction for the cell's size.", "In the study in r²SCAN, the last electron at a charge of −3 is bound hardly more deeply, if at all, than one that traps itself in the perfect crystal, which gains perhaps 0.28 eV with its self-interaction avoided. So it may belong or pass to the host, and that charge may not be stable."]}, "run_times": ["HSE06 single point, with a search for lower states, in our DFT code (84 atoms): 217 s on 8 vCPUs (AMD EPYC).", "HSE06 relaxation, with a search for lower states, in our DFT code, 2 runs (84 to 85 atoms): 79 to 1,046 s each on 8 vCPUs (AMD EPYC, Intel Xeon).", "HSE06 band edges of the host in our DFT code (14 atoms): 9 s on 16 vCPUs (AMD EPYC).", "HSE06 relaxation of the host's own cell in our DFT code (14 atoms): 15 s on 8 vCPUs (AMD EPYC).", "HSE06 band edges of the host in our DFT code (14 atoms): 36 s on 8 vCPUs (Intel Xeon).", "HSE06 relaxation, with a search for lower states, in our DFT code, 3 runs (85 atoms): 14 to 27 s each on one H100.", "HSE06 relaxation, with a search for lower states, in our DFT code, 5 runs (85 atoms): 12 to 28 s each on one H200.", "DD-RSH-CAM single point, with a search for lower states, in our DFT code (84 atoms): 264 s on 8 vCPUs (AMD EPYC).", "DD-RSH-CAM relaxation, with a search for lower states, in our DFT code (84 atoms): 142 s on 8 vCPUs (AMD EPYC).", "DD-RSH-CAM band edges of the host in our DFT code (14 atoms): 12 s on 16 vCPUs (AMD EPYC).", "DD-RSH-CAM relaxation of the host's own cell in our DFT code (14 atoms): 55 s on 8 vCPUs (Intel Xeon).", "DD-RSH-CAM band edges of the host in our DFT code (14 atoms): 49 s on 8 vCPUs (Intel Xeon).", "DD-RSH-CAM relaxation, with a search for lower states, in our DFT code, 7 runs (85 atoms): 19 to 55 s each on one H200.", "DD-RSH-CAM relaxation, with a search for lower states, in our DFT code (85 atoms): 26 s on one H100.", "HSE06 single point, with a search for lower states, in our DFT code (85 atoms): 14 s on one H100.", "DD-RSH-CAM single point, with a search for lower states, in our DFT code (85 atoms): 19 s on one H100.", "HSE06 single point of a reference in our DFT code (2 atoms): 49 s on 8 vCPUs (AMD EPYC).", "r²SCAN single point, with a search for lower states, in our DFT code, 5 runs (84 to 85 atoms): 31 to 84 s each on 8 vCPUs (AMD EPYC, Intel Xeon).", "r²SCAN single point of a reference in our DFT code (2 atoms): 8 s on 8 vCPUs (AMD EPYC).", "G₀W₀ of the host in our DFT code (14 atoms): 8 s on 16 vCPUs (AMD EPYC).", "G₀W₀ of a doped supercell in our DFT code, 3 runs (85 atoms): 54 to 171 s each on 16 vCPUs (Intel Xeon)."]}